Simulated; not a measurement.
{"title": "The resistivity that dilute P adds to CoSi", "method": "Plane-wave PAW DFT in our DFT code, at 570 eV with a Fermi–Dirac smearing of 0.1 eV. In a small cell of 64 sites, r²SCAN relaxed each defect from one or more shaken starts with no symmetry, and the lowest end was searched for lower electronic and magnetic states in each functional but LAK, which is run without spin, and only where r²SCAN finds no moment. A moment that gains under 0.01 eV is dropped. That form, and up to two within 0.2 eV of it, were then relaxed with their symmetry held in a large cell of 216 sites at the crystal's own lattice, which chose between them. The resistivity is that of a lone defect in the infinite metal, to all orders in the large cell's self-consistent potential (on 5×5×5 k-points), and is averaged over its equivalent sites and orientations. One at.% is one defect for each 100 of the crystal's atoms. The final runs, which give the resistivities, moments and energies (but for those of the next lowest ends), have a smearing of 0.03 eV instead, unless a doubt says otherwise. They start from the structures and moments that were found with 0.1 eV, and have no spin where there were no moments. Between the sites, a separate search in that small cell began from the host's own relaxed interstitials, with the guest in the place of a neighbouring host atom. Up to five of its lowest new ends were further starts, and were ranked in the large cell too. One is taken if it's lower by about 0.02 eV or more. At the Co site, a separate search in that small cell began with the guest in holes beside the empty site, or in the place of an unlike neighbour that had moved onto it. A few of its lowest new ends were further starts, and were ranked in the large cell too. One is taken if it's lower by about 0.02 eV or more. At the Co site, a lower form of another sort, with the guest well off that site or a host atom off its own, is given separately, as a pair. Its gain is from the final runs, while the energies of the next lowest ends are the relaxations', so the two can differ. PBEsol, RPBE and LAK take the same structure, scaled to their own volume of the crystal. It's the cold, dilute limit, with no phonons, clusters or Kondo effect, and with no spin–orbit coupling unless that is named.", "our tests": "In our r²SCAN tests on about ten symmetric defects in six good metals, a denser mesh or a smearing of 0.04 eV changed the resistivity by at most 2%, and a cell of half the size by at most 4% (or 5% for one very weak scatterer). On 28 impurities' places, about twice as many fresh starts of the same kinds found nothing lower by more than about 0.01 eV, but other kinds of start often did. The functionals' spread is no bound on the error. In the cases that have a smearing of 0.03 eV and a denser mesh, one or three fewer divisions changed about 1,000 resistivities with no moment by a median 0.1%, and none by over 10%. Of those with a moment, they changed 2 of 164 in compounds by over 10%, and 8 of 57 in elements. In nonmagnetic hosts they changed the cells' moments by a median 6%, and about one in six by over 20%. The lab check had a smearing of 0.1 eV. Every guest between the sites also had a separate search, which began with it in a host atom's place. That found a lower form for about one in twelve, all in compounds, and their records give that form or tell of it. About half of all the guests between the sites also had a wider search in VASP, which led to a form lower than ours for about 4% of them, so some of the rest probably have one too. Where H, B, C, N, O, F, P, S, Cl or Ar stands for a host atom, it was also searched from farther off that site. That found a lower form or pair at about one site in five, as their records say. Other guests had that search only in a few roomy hosts. About 600 of the searched sites also had a wider search in VASP, which led to a still lower form or pair at about 4% of them, so some of the rest probably have one too.", "lab check": "This method passed its lab check on elemental metals. The main method differed from the measured residual resistivities of 67 solutes and vacancies, in 12 elemental metals, by 30% on average, where our limit for passing is 35%. The 6 vacancies were off by a factor of 1.6 on average (5 too high), and the 12 solutes in cobalt by a factor of 1.6 on average (11 too low). The worst was a magnetic solute, too low by a factor of 4.9 in r²SCAN, but within a quarter in three other functionals. The main method differed from 6 less certain values, among them Ru's only two, by a factor of 2.3 on average. We found no measurement for Rh, Ir or a compound.", "host": {"formula": "CoSi", "structure": "B20", "space group": "P2_13 (198)", "a, b and c in r²SCAN, Å": [4.383, 4.383, 4.383]}, "defects": [{"defect": "P as an extra atom that has pushed Si off its site", "the added resistivity in the dilute limit, in µΩ·cm per at.%, as a mean over directions": {"r²SCAN": 3070.0, "PBEsol": 2370.0, "RPBE": 2330.0, "LAK": 3960.0}, "the methods' range, as % of their mean": 56, "that resistivity from the small cell, in r²SCAN": {"relaxed": 4090.0}, "the relaxed defect, in r²SCAN": {"nearest atoms' distances from it, Å (and those of their sites in the perfect crystal)": ["1 Co at 1.96 (2.92)", "1 Co at 2.08 (2.02)", "1 Co at 2.14 (2.11)", "1 Co at 2.31 (2.31)", "1 Co at 2.39 (2.38)", "1 Si at 2.41 (2.30)"], "largest move of a host atom, Å": 2.61, "its distance from the nearest site, which is Si's, Å": 0.55, "host atoms that moved over 1 Å": ["Co by 1.80 Å, to 1.49 Å from the nearest site, which is Si's", "Si by 2.61 Å, to 0.24 Å from the nearest site, which is Co's"], "swelling of the crystal at a fixed number of sites, Å³, from the stress": 20.4, "Bader charge, e": -0.4, "host atoms' median Bader charges, e": {"Co": -0.53, "Si": 0.53}}, "search": {"starts": 6, "of which ended in this form": 1, "next lowest ends, in r²SCAN": [{"eV higher, in the large cell": 0.58, "nearest atoms": {"Si": 3, "Co": 5}, "shortest distance, Å": 2.04}, {"eV higher, in the large cell": 0.75, "nearest atoms": {"Co": 3, "Si": 2}, "shortest distance, Å": 1.95}]}, "doubts": ["Some of these results are doubtful; see the notes after them."], "notes_on_the_results": {"doubts": ["Defects add very much in this crystal, as they do in semimetals. The value is only the slope at vanishing concentration, with the pure, cold crystal's Fermi level. A whole at.% would shift and blur the bands, and may add far less, as it may at room temperature.", "The small cell's value is 33% higher, so the large one's may not have converged.", "A host atom has moved 2.61 Å from its site, so the method is less reliable for it.", "Its r²SCAN energy of formation is about 0.6 eV lower than in the small cell, and so may not have converged.", "In r²SCAN, PBEsol, RPBE and LAK the program warns that the defect's disturbance fills the supercell."]}}, {"defect": "P on the Co site", "the added resistivity in the dilute limit, in µΩ·cm per at.%, as a mean over directions": {"r²SCAN": 2390.0, "PBEsol": 2020.0, "RPBE": 1900.0, "LAK": 2810.0}, "the methods' range, as % of their mean": 40, "that resistivity from the small cell, in r²SCAN": {"relaxed": 3360.0, "with the host's atoms left on their sites": 2890.0}, "the relaxed defect, in r²SCAN": {"nearest atoms' distances from it, Å (and those of their sites in the perfect crystal)": ["1 Si at 2.24 (1.93)", "1 Co at 2.33 (2.44)", "1 Co at 2.36 (2.50)", "1 Si at 2.37 (2.10)", "1 Co at 2.40 (2.56)", "1 Si at 2.43 (2.39)", "1 Co at 2.57 (2.66)", "1 Si at 2.58 (2.48)", "1 Si at 2.65 (2.51)", "1 Si at 2.69 (2.65)", "1 Si at 2.70 (2.57)"], "largest move of a host atom, Å": 0.32, "distance from the site's middle, Å": 0.45, "swelling of the crystal at a fixed number of sites, Å³, from the stress": 7.5, "Bader charge, e": -1.01, "host atoms' median Bader charges, e": {"Co": -0.53, "Si": 0.52}}, "search": {"starts": 2, "of which ended in this form": 1, "next lowest ends, in r²SCAN": [{"eV higher, in the large cell": 0.12, "nearest atoms": {"Si": 7, "Co": 6}, "shortest distance, Å": 2.41}]}, "doubts": ["Some of these results are doubtful; see the notes after them."], "notes_on_the_results": {"doubts": ["Defects add very much in this crystal, as they do in semimetals. The value is only the slope at vanishing concentration, with the pure, cold crystal's Fermi level. A whole at.% would shift and blur the bands, and may add far less, as it may at room temperature.", "The small cell's value is 41% higher, so the large one's may not have converged.", "Its r²SCAN energy of formation is about 0.4 eV lower than in the small cell, and so may not have converged.", "In r²SCAN it's only metastable, since the same atoms are 0.75 eV lower as a pair: P on one of Si's sites, near Si on the Co site.", "In r²SCAN, PBEsol, RPBE and LAK the program warns that the defect's disturbance fills the supercell."]}}, {"defect": "P on the Si site", "the added resistivity in the dilute limit, in µΩ·cm per at.%, as a mean over directions": {"r²SCAN": 51.2, "PBEsol": 45.8, "RPBE": 45.0, "LAK": 57.9}, "the methods' range, as % of their mean": 26, "that resistivity from the small cell, in r²SCAN": {"relaxed": 66.5, "with the host's atoms left on their sites": 71.4}, "the relaxed defect, in r²SCAN": {"nearest atoms' distances from it, Å (and those of their sites in the perfect crystal)": ["1 Co at 2.25 (2.31)", "3 Co at 2.26 (2.30)", "3 Co at 2.37 (2.41)", "3 Si at 2.75 (2.71)", "3 Si at 2.75 (2.72)"], "largest move of a host atom, Å": 0.06, "swelling of the crystal at a fixed number of sites, Å³, from the stress": -0.6, "Bader charge, e": -0.39, "host atoms' median Bader charges, e": {"Co": -0.52, "Si": 0.52}}, "search": {"starts": 2, "of which ended in this form": 2}, "doubts": ["Some of these results are doubtful; see the notes after them."], "notes_on_the_results": {"doubts": ["Defects add very much in this crystal, as they do in semimetals. The value is only the slope at vanishing concentration, with the pure, cold crystal's Fermi level. A whole at.% would shift and blur the bands, and may add far less, as it may at room temperature.", "The small cell's value is 30% higher, so the large one's may not have converged.", "In r²SCAN, PBEsol, RPBE and LAK the program warns that the defect's disturbance fills the supercell."]}}], "lower pairs": [{"defect": "P on one of Si's sites, near Si on the Co site", "the added resistivity in the dilute limit, in µΩ·cm per at.%, as a mean over directions": {"r²SCAN": 4170.0, "PBEsol": 3200.0, "RPBE": 3150.0, "LAK": 5400.0}, "the methods' range, as % of their mean": 57, "its energy less that of P on the Co site, which has the same atoms, eV": {"r²SCAN": -0.75, "PBEsol": -0.68, "RPBE": -0.55}, "that resistivity from the small cell, in r²SCAN": {"relaxed": 4620.0}, "the relaxed defect, in r²SCAN": {"nearest atoms' distances from it, Å (and those of their sites in the perfect crystal)": ["3 Co at 2.21 (2.22)", "3 Co at 2.31 (2.45)", "1 Si at 2.43 (0.12)", "3 Si at 2.72 (2.67)"], "largest move of a host atom, Å": 2.31, "distance from the site's middle, Å": 2.42, "its distance from the nearest site, which is Si's, Å": 0.12, "host atoms that moved over 1 Å": ["Si by 2.31 Å, to 0.02 Å from the nearest site, which is Co's"], "swelling of the crystal at a fixed number of sites, Å³, from the stress": 5.4, "Bader charge, e": -0.45, "host atoms' median Bader charges, e": {"Co": -0.52, "Si": 0.52}}, "search": {"starts": 5, "of which ended in this form": 1, "next lowest ends, in r²SCAN": [{"eV higher, in the large cell": 0.0, "nearest atoms": {"Co": 6, "Si": 3}, "shortest distance, Å": 2.16}, {"eV higher, in the large cell": 0.16, "nearest atoms": {"Co": 6, "Si": 4}, "shortest distance, Å": 2.19}, {"eV higher, in the large cell": 0.76, "nearest atoms": {"Si": 7, "Co": 4}, "shortest distance, Å": 2.24}]}, "doubts": ["Some of these results are doubtful; see the notes after them."], "notes_on_the_results": {"doubts": ["Defects add very much in this crystal, as they do in semimetals. The value is only the slope at vanishing concentration, with the pure, cold crystal's Fermi level. A whole at.% would shift and blur the bands, and may add far less, as it may at room temperature.", "Its r²SCAN energy of formation is about 0.6 eV lower than in the small cell, and so may not have converged.", "In r²SCAN the pair is hardly bound, if at all, as its energy is +0.10 eV against two separate defects, P on the Si site and Si on the Co site.", "Another form lies within 0.04 eV, and may be the real one.", "In r²SCAN, PBEsol, RPBE and LAK the program warns that the defect's disturbance fills the supercell."]}}], "where it sits": {"about": "Each place's energy over the lowest one's, in eV, with any host atom that it replaces returned to the crystal. Vibrations are left out, and this doesn't say how much dissolves. Those of the lower pairs that have a displaced host atom are left out of all this, and can be the lowest near a bound. The energies depend on the host's chemical potentials, and are given at the two outer bounds, where one of its own point defects costs nothing. A compound that forms a second phase first can stop an eV or more short of either. A functional is left out if those defects lack it, or if in it they would form by themselves. A place that is lowest at both bounds is lowest at any composition, and otherwise these don't settle it.", "at the bound that is rich in Co": {"as an extra atom that has pushed Si off its site": {"r²SCAN": 6.6, "PBEsol": 6.78, "RPBE": 6.07}, "on the Co site": {"r²SCAN": 5.64, "PBEsol": 5.98, "RPBE": 5.28}, "on the Si site": {"r²SCAN": 0.0, "PBEsol": 0.0, "RPBE": 0.0}}, "at the bound that is rich in Si": {"as an extra atom that has pushed Si off its site": {"r²SCAN": 4.97, "PBEsol": 4.78, "RPBE": 4.38}, "on the Co site": {"r²SCAN": 2.39, "PBEsol": 1.97, "RPBE": 1.91}, "on the Si site": {"r²SCAN": 0.0, "PBEsol": 0.0, "RPBE": 0.0}}, "halfway between those": {"as an extra atom that has pushed Si off its site": {"r²SCAN": 5.79, "PBEsol": 5.78, "RPBE": 5.23}, "on the Co site": {"r²SCAN": 4.02, "PBEsol": 3.97, "RPBE": 3.59}, "on the Si site": {"r²SCAN": 0.0, "PBEsol": 0.0, "RPBE": 0.0}}}, "series": ["The resistivity of P between the sites in conductors for wiring (those whose own defects typically add over 60 µΩ·cm per at.%)", "The resistivity of foreign atoms between the sites of CoSi", "The resistivity of P in place of an atom in conductors for wiring (those whose own defects typically add over 60 µΩ·cm per at.%)", "The resistivity of foreign atoms on the Co site of CoSi", "The resistivity of foreign atoms on the Si site of CoSi", "The resistivity of P paired with a vacancy or a displaced atom in conductors for wiring (those whose own defects typically add over 60 µΩ·cm per at.%)"], "structures, in r²SCAN": {"crystal": {"primitive vectors, Å": [[4.3829, 0.0, 0.0], [0.0, 4.3829, 0.0], [0.0, 0.0, 4.3829]], "atoms, Å": ["Co 0.6382 0.6382 0.6382", "Co 1.5533 3.7447 2.8296", "Co 3.7447 2.8296 1.5533", "Co 2.8296 1.5533 3.7447", "Si 3.6974 3.6974 3.6974", "Si 2.877 0.6855 1.5059", "Si 0.6855 1.5059 2.877", "Si 1.5059 2.877 0.6855"], "supercell, in primitive vectors": [[3, 0, 0], [0, 3, 0], [0, 0, 3]]}, "P as an extra atom that has pushed Si off its site": {"place in the crystal, Å": [3.338, 0.509, 1.743], "nearest atoms, from there": ["P 0 0 0", "Co -1.604 1.12 -0.075", "Co 1.75 0.122 -1.118", "Co 0.443 -2.087 -0.19", "Co -0.402 0.968 2.058", "Co -1.786 -1.17 1.083", "Si 1.807 1.054 1.198", "Si 0.4 -1.272 2.054", "Co 0.477 2.405 -0.237", "Co -0.513 1.048 -2.412", "Si 0.365 -1.195 -2.449", "Si -1.782 -2.171 -1.022", "Co 2.614 -1.157 1.099", "Si -2.861 0.013 -1.246", "Si -2.838 1.115 1.536", "Si 2.589 -2.044 -1.061", "Si -1.704 2.771 -1.247", "Si 2.592 2.396 -1.068", "Co 1.714 0.118 3.315", "Si 0.361 3.188 1.956", "Si 1.74 0.997 -3.265", "Co -1.839 -1.13 -3.183", "Co -1.822 3.285 1.148", "Co -0.503 -3.35 2.008", "Si 3.943 0.176 -0.225", "Si 1.75 -3.404 1.148", "Si 0.421 3.214 -2.487"]}, "P on the Co site": {"place in the crystal, Å": [0.638, 0.638, 0.638], "nearest atoms, from there": ["P 0.345 -0.282 0.032", "Si -1.402 -1.26 -1.339", "Si -2.2 0.078 0.816", "Si -0.028 0.895 -2.227", "Si 0.868 2.364 0.055", "Co 2.076 0.872 -1.163", "Si 0.03 0.951 2.351", "Co 0.88 -1.24 -2.055", "Co 0.924 -1.217 2.086", "Co -1.247 -2.116 0.878", "Si 0.99 -2.428 0.116", "Si 2.494 0.016 0.996", "Co -1.275 2.199 0.917", "Co -2.225 0.94 -1.311", "Si -1.33 -1.308 3.049", "Si -1.329 3.057 -1.322", "Si 3.096 -1.359 -1.312", "Co 0.897 3.092 -2.184", "Co -2.186 0.915 3.086", "Co 3.108 2.202 0.903", "Co 0.904 3.109 2.21", "Co 2.215 0.902 3.113", "Co 3.163 -2.234 0.936", "Si 0.048 -3.525 -2.131", "Si -3.53 -2.139 0.038", "Si 2.218 0.028 -3.493", "Si -2.173 0.053 -3.549"]}, "P on the Si site": {"place in the crystal, Å": [3.697, 3.697, 3.697], "nearest atoms, from there": ["P -0.009 -0.009 -0.009", "Co 1.289 1.289 1.289", "Co -2.106 0.048 -0.849", "Co 0.048 -0.849 -2.106", "Co -0.849 -2.106 0.048", "Co 0.04 -0.854 2.207", "Co -0.854 2.207 0.04", "Co 2.207 0.04 -0.854", "Si -0.837 1.386 2.217", "Si 2.217 -0.837 1.386", "Si 1.386 2.217 -0.837", "Si -2.221 -0.832 1.393", "Si -0.832 1.393 -2.221", "Si 1.393 -2.221 -0.832", "Co -3.058 1.321 1.325", "Co 1.325 -3.058 1.321", "Co 1.321 1.325 -3.058", "Si -0.817 -3.008 -2.19", "Si -3.008 -2.19 -0.817", "Si -2.19 -0.817 -3.008", "Si -0.819 -3.008 2.189", "Si -3.008 2.189 -0.819", "Si 2.189 -0.819 -3.008", "Co -2.149 0.045 3.521", "Co 0.045 3.521 -2.149", "Co 3.521 -2.149 0.045"]}, "P on one of Si's sites, near Si on the Co site": {"place of the site that lost its atom, Å": [0.638, 0.638, 0.638], "nearest atoms, from there": ["Si 0.011 0.011 0.011", "P -1.395 -1.395 -1.395", "Si 0.062 0.935 -2.299", "Si 0.935 -2.299 0.062", "Si -2.299 0.062 0.935", "Co 2.064 0.88 -1.181", "Co 0.88 -1.181 2.064", "Co -1.181 2.064 0.88", "Co 0.817 -1.246 -2.054", "Co -2.054 0.817 -1.246", "Co -1.246 -2.054 0.817", "Si 2.4 0.051 0.95", "Si 0.051 0.95 2.4", "Si 0.95 2.4 0.051", "Si 3.055 -1.334 -1.314", "Si -1.314 3.055 -1.334", "Si -1.334 -1.314 3.055", "Co 0.916 3.114 -2.195", "Co 3.114 -2.195 0.916", "Co -2.195 0.916 3.114", "Co 0.907 3.119 2.218", "Co 3.119 2.218 0.907", "Co 2.218 0.907 3.119", "Si 2.224 0.019 -3.501", "Si 0.019 -3.501 2.224", "Si -3.501 2.224 0.019", "Si 0.06 -3.569 -2.157", "Si -2.157 0.06 -3.569", "Si -3.569 -2.157 0.06", "Co -3.447 -1.268 -2.193", "Co -1.268 -2.193 -3.447", "Co -2.193 -3.447 -1.268"]}}, "run_times": ["r²SCAN relaxation of the perfect crystal in our DFT code (8 atoms): 13 s on 8 vCPUs (AMD EPYC).", "r²SCAN relaxations from several starts, without symmetry, in our DFT code, 7 runs (64 to 65 atoms): 223 to 1,873 s each on 16 vCPUs (AMD EPYC, Intel Xeon).", "r²SCAN relaxation in our DFT code, 9 runs (216 to 217 atoms): 230 to 1,204 s each on 16 vCPUs (AMD EPYC).", "r²SCAN search for lower electronic states in our DFT code, 4 runs (64 to 65 atoms): 316 to 1,790 s each on 16 vCPUs (AMD EPYC, Intel Xeon).", "PBEsol stresses of the perfect crystal, for its volume, in our DFT code (8 atoms): 18 s on 8 vCPUs (AMD EPYC).", "PBEsol search for lower electronic states in our DFT code, 4 runs (64 to 65 atoms): 135 to 454 s each on 16 vCPUs (AMD EPYC).", "RPBE stresses of the perfect crystal, for its volume, in our DFT code (8 atoms): 19 s on 8 vCPUs (AMD EPYC).", "RPBE search for lower electronic states in our DFT code, 4 runs (64 to 65 atoms): 163 to 1,039 s each on 16 vCPUs (AMD EPYC, Intel Xeon).", "r²SCAN residual resistivity in our DFT code, 14 runs (64 to 217 atoms): 16 to 108 s each on one H100.", "r²SCAN single point on the perfect supercell in our DFT code, 2 runs (64 to 216 atoms): 18 to 170 s each on 16 vCPUs (Intel Xeon).", "r²SCAN single point on the perfect supercell in our DFT code (216 atoms): 10 s on one H100.", "PBEsol residual resistivity in our DFT code, 8 runs (216 to 217 atoms): 28 to 93 s each on one H100.", "PBEsol single point on the perfect supercell in our DFT code (216 atoms): 205 s on 16 vCPUs (Intel Xeon).", "PBEsol single point on the perfect supercell in our DFT code (216 atoms): 46 s on one H100.", "RPBE residual resistivity in our DFT code, 8 runs (216 to 217 atoms): 28 to 94 s each on one H100.", "RPBE single point on the perfect supercell in our DFT code (216 atoms): 93 s on 16 vCPUs (Intel Xeon).", "RPBE single point on the perfect supercell in our DFT code (216 atoms): 13 s on one H100.", "LAK stresses of the perfect crystal, for its volume, in our DFT code (8 atoms): 24 s on 8 vCPUs (AMD EPYC).", "LAK residual resistivity in our DFT code, 8 runs (216 to 217 atoms): 37 to 111 s each on one H100.", "r²SCAN stresses of the perfect crystal, for its volume, in our DFT code (8 atoms): 35 s on 8 vCPUs (AMD EPYC)."]}